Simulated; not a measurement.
{"formula": "CdF4", "space_group": "C2/m", "property": "band gap", "method": {"name": "HSE06, without phonons or spin–orbit coupling, but for the values that name the coupling", "program": "dft"}, "notes": ["Coordinates of k are in the reciprocal axes of the conventional cell."], "values": {"band_gap_eV": 5.18, "gap_type": "indirect", "valence_top_at": "zone-boundary point k = (1, 0, 0)", "conduction_bottom_at": "zone-boundary point k = (0, 0, 0.5)", "least_direct_gap_eV": 5.26, "least_direct_gap_at": "zone-boundary point k = (0, 0, 0.5)", "band_gap_with_spin_orbit_eV": 5.17}, "structure": {"cell": {"a": 6.274, "b": 3.522, "c": 6.404, "beta": 111.97}, "sites": [["Cd", "2a", 0, 0, 0], ["F", "4i", 0.2733, 0, 0.8475], ["F", "4i", 0.4307, 0, 0.5658]], "relaxed_in": "r²SCAN+rVV10", "starting_structure": "a calculated one from the Alexandria database"}, "ground_state": {"method": "r²SCAN+rVV10", "program": "dft", "energy_above_hull_meV_per_atom": 79, "band_gap_eV": 3.36, "magnetic_order": "none"}, "notes_on_the_results": {"notes": ["The gap with spin–orbit coupling is HSE06's, less the 0.01 eV that the coupling takes from the gap in r²SCAN on this structure."], "on_the_method": {"known_error": "In our tests on ten ionic halides to which it gave 4 to 6 eV, HSE06 was 1.1 to 2.6 eV narrower than the measured band gap."}}, "run_times": {"this_property": ["HSE06 single point with band energies (5 atoms, 81 k-points, bands at 6 k-points): 6 s on 16 vCPUs (Intel Xeon).", "r²SCAN single point, 2 runs (5 atoms): 5 s (147 k-points) and 14 s (576 k-points) on 4 vCPUs (Intel Xeon).", "r²SCAN single point with band energies, 2 runs (5 atoms, 147 k-points): 3 s (bands at 39 k-points) and 10 s (bands at 238 k-points) on 4 vCPUs (Intel Xeon).", "r²SCAN+SOC single point with band energies (5 atoms, 147 k-points, with a search for the band edges over many further k-points): 6 s on 16 vCPUs (Intel Xeon).", "Together these used 5.3 vCPU-minutes.", "Of these, the runs added for a study of the band edges with spin–orbit coupling (methods run: r²SCAN, r²SCAN+SOC) used 3.7 vCPU-minutes.", "A calculation may also rest on runs that weren't added for it."]}}